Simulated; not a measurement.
{"formula": "CrMn2InN", "space_group": "P4/mmm", "property": "altermagnetism and spin splitting", "method": {"name": "r²SCAN", "program": "dft", "known_error": "Its classing of a given order agreed with a second analysis for all 137 antiferromagnets in our tests, so it is as sure as the calculated order and structure."}, "notes": ["The remaining notes are on the crystal's structure and ground state.", "A non-collinear magnetic order, of which none was calculated, may be lower.", "r²SCAN can give a metal moments that are too large, or that the real one lacks, and can choose the wrong order.", "r²SCAN's large moments on Mn made several metals' volumes over 5% too large in our tests."], "caution": "The crystal's structure or ground state is in some doubt; see the notes after the results.", "structure": {"cell": {"a": 4.082, "c": 4.048}, "sites": [["Cr", "1a", 0, 0, 0], ["Mn", "2e", 0, 0.5, 0.5], ["In", "1c", 0.5, 0.5, 0], ["N", "1b", 0, 0, 0.5]], "relaxed_in": "r²SCAN", "starting_structure": "a calculated one from the Alexandria database"}, "values": {"is_altermagnet": false, "largest_spin_moment_within_a_sphere_μB": 3.2}, "ground_state": {"method": "r²SCAN", "program": "dft", "energy_above_hull_meV_per_atom": 52, "magnetic_order": "antiferromagnetic"}, "notes_on_the_results": {"notes": ["In the calculated order, spins are opposed in half of the Cr–Mn pairs at 2.87 Å and in none of the Mn–Mn pairs at 2.89 Å. The real crystal's pattern can be another.", "It isn't an altermagnet, since a translation takes one spin's atoms to the other's, which makes the two spins' bands the same at every k-point. None of the orders that were searched is one.", "The remaining notes are on the crystal's structure and ground state.", "In its magnetic order, a distortion shifts atoms by up to 0.05 Å, which is averaged out in the structure that is given."]}}